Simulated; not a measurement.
{"formula": "CdS", "space_group": "F-43m", "property": "a dopant's or impurity's charge states, levels and formation energy", "of": {"defect": "interstitial C"}, "series": ["Guests between the atoms in CdS (F-43m)", "C between the atoms in different crystals"], "results": {"r²SCAN": {"method": {"name": "r²SCAN supercell at one k-point, searched from several starting structures in PBEsol, corrected for its size, and set against HSE06's band edges, with the energies of the states that are stable or nearly so from a larger supercell of 128 atoms", "program": "VASP 6.6.1 for the supercells and the alignment of the band edges, and our DFT code for the host's permittivities, gap in HSE06 and competing phases, with our own scripts for the search, the relaxations and the size correction", "known_error": "As it's run here, against 10 measured levels of interstitials (all in Si or Ge), this method was 0.08 eV off on average, or 7% of the gap (18% at worst), where guessing mid-gap is 27% off. Any that it didn't find in the gap (2) count as at its edge. That passed our mark. The tests of the method as it's run here weren't blind: the calculation, and our rules for which values count, were refined after results on those cases had been seen, though nothing was fitted to them. Formation energies were checked only for 8 interstitial 3d metals in Si, and were 0.43 eV (16%) from measured ones on average, and mostly too low.", "formation_energies": "They are VASP's, all raised by 0.02 eV, which is our DFT code's difference from it on single points at a charge of +1, each with its own elements. That is because VASP's PAW files here are lighter."}, "values": {"host_band_gap_in_HSE06_eV": 2.11, "stable_charges": [4, 3, 1, 0], "further_charges_may_be_stable": true, "transition_levels": [{"charges": "+4/+3", "above_valence_band_eV": 0.3, "below_conduction_band_eV": 1.81}, {"charges": "+3/+1", "above_valence_band_eV": 0.75, "below_conduction_band_eV": 1.36}, {"charges": "+1/0", "above_valence_band_eV": 1.49, "below_conduction_band_eV": 0.61}], "formation_energy_with_fermi_level_at_valence_band_top_eV": {"+4": 1.8, "+3": 2.1, "+2": 2.94, "+1": 3.6, "0": 5.09, "-1": 7.56}, "formation_energy_with_fermi_level_in_mid_gap_eV": 4.66, "growth_for_these_energies": {"favours_the_defect": "most", "chemical_potentials_from_elements_at_0_K_eV": {"C": 0.0}, "in_equilibrium_with": ["elemental C"]}, "unpaired_electrons": {"+4": 0, "+3": 1, "+1": 1, "0": 2}, "capture_of_a_carrier": {"charge_before": 3, "captures": "electron", "zero_phonon_line_eV": 1.27, "relaxation_energy_eV": null, "mean_phonon_energy_meV": null, "huang_rhys_factor": null, "classical_barrier_to_nonradiative_capture_eV": null, "emission_peak_if_radiative_eV": null, "emission_width_at_300_K_eV": null}}, "bader_charges": {"method": "Bader's partition of r²SCAN's density in our DFT code, on VASP's structures and spins, in units of e. They are usually much smaller than formal charges.", "by_the_cell's_charge": {"+4": {"guest": -0.49, "nearest_neighbours": [{"element": "S", "count": 3, "mean_charge": -0.19, "in_the_perfect_crystal": -0.94}]}, "+3": {"guest": -0.43, "nearest_neighbours": [{"element": "S", "count": 3, "mean_charge": -0.36, "in_the_perfect_crystal": -0.94}]}, "+1": {"guest": -0.93, "nearest_neighbours": [{"element": "S", "count": 1, "mean_charge": 0.35, "in_the_perfect_crystal": -0.94}]}, "0": {"guest": -0.76, "nearest_neighbours": [{"element": "S", "count": 1, "mean_charge": -0.25, "in_the_perfect_crystal": -0.94}]}}}, "second_code": {"method": "Our DFT code repeated the stable states in r²SCAN as single points on VASP's structures and spins, with its own PAW files and its own energies of the elements. It then searched each for a lower electronic state, with the spin free and the atoms held. The structures, the band edges, any change in a larger supercell and any hydrogen-like estimate are taken from the first calculation, so those aren't checked.", "levels_above_valence_band": {"(+4/+3)": {"VASP_eV": 0.3, "dft_eV": 0.33, "difference_as_percent_of_the_gap": 1.2}, "(+3/+1)": {"VASP_eV": 0.75, "dft_eV": 0.76, "difference_as_percent_of_the_gap": 0.4}, "(+1/0)": {"VASP_eV": 1.49, "dft_eV": 1.49, "difference_as_percent_of_the_gap": -0.2}}, "formation_energy_from_the_elements_in_mid_gap": {"VASP_eV": 4.63, "dft_eV": 4.66, "difference_as_percent": 0.5}, "search_by_charge": {"+4": "It found no state more than 0.05 eV lower.", "+3": "It found no state more than 0.05 eV lower.", "+1": "It found no state more than 0.05 eV lower.", "0": "It found no state more than 0.05 eV lower."}}, "g0w0": {"method": "Our DFT code ran G₀W₀ from r²SCAN, without spin–orbit coupling, on the host's own cell, with a k-mesh of 4×4×4, and on the defect's closed shells, with the supercell's 54 sites and one k-point. A closed shell's quasiparticle gives the level with the atoms held, and our own code corrects that for the cell's size, taking its charge as a point. VASP's energy of the relaxation that follows is added where an electron leaves, and subtracted where one arrives. A level that takes several electrons at once is the mean of its steps. These levels weren't converged in the cell's size or checked against measurements, and a d or f level can depend strongly on the functional from which G₀W₀ starts.", "host's_gap_eV": 2.37, "levels": {"(+4/+3)": {"r²SCAN's_level_as_percent_of_HSE06's_gap": 14, "G₀W₀'s_level_above_its_valence_band_eV": 0.62, "as_percent_of_its_gap": 26, "steps": [{"from_charge": 4, "to_charge": 3, "G₀W₀'s_level_with_the_atoms_held_eV": 0.94, "r²SCAN's_relaxation_energy_eV": 0.37, "change_in_a_larger_supercell_eV": 0.06}]}, "(+3/+1)": {"r²SCAN's_level_as_percent_of_HSE06's_gap": 36, "G₀W₀'s_level_above_its_valence_band_eV": 0.97, "as_percent_of_its_gap": 41, "steps": [{"from_charge": 2, "to_charge": 3, "G₀W₀'s_level_with_the_atoms_held_eV": -0.34, "r²SCAN's_relaxation_energy_eV": 1.17, "change_in_a_larger_supercell_eV": 0.15}, {"from_charge": 2, "to_charge": 1, "G₀W₀'s_level_with_the_atoms_held_eV": 1.95, "r²SCAN's_relaxation_energy_eV": 0.99, "change_in_a_larger_supercell_eV": 0.02}]}}}}, "HSE06": {"method": {"name": "HSE06 supercell at one k-point, with the atoms relaxed from where r²SCAN left them after a search in PBEsol, and corrected for its size, with r²SCAN's changes of energy in a larger supercell of 128 atoms", "program": "Our DFT code, after the semilocal runs in VASP 6.6.1, with our own scripts for the search, the relaxations and the size correction", "known_error": "As it's run here, against 9 measured levels of interstitials (all in Si or Ge), this method was 0.13 eV off on average, or 12% of the gap (28% at worst), where guessing mid-gap is 26% off. Any that it didn't find in the gap (2) count as at its edge. That missed our pass mark, since it lacked over a fifth of the levels. It gave no value for 1 more. The tests of the method as it's run here weren't blind: the calculation, and our rules for which values count, were refined after results on those cases had been seen, though nothing was fitted to them."}, "values": {"host_band_gap_eV": 2.11, "stable_charges": [4, 3, 1, 0], "transition_levels": [{"charges": "+4/+3", "above_valence_band_eV": 0.29, "below_conduction_band_eV": 1.81}, {"charges": "+3/+1", "above_valence_band_eV": 0.93, "below_conduction_band_eV": 1.18}, {"charges": "+1/0", "above_valence_band_eV": 1.51, "below_conduction_band_eV": 0.59}]}}, "DD-RSH-CAM": {"method": {"name": "DD-RSH-CAM supercell at one k-point, with the atoms relaxed from where r²SCAN left them after a search in PBEsol, and corrected for its size, with r²SCAN's changes of energy in a larger supercell of 128 atoms", "program": "Our DFT code, after the semilocal runs in VASP 6.6.1, with our own scripts for the search, the relaxations and the size correction", "known_error": "As it's run here, against 9 measured levels of interstitials (all in Si or Ge), this method was 0.23 eV off on average, or 20% of the gap (54% at worst), and mostly too high, where guessing mid-gap is 26% off. Any that it didn't find in the gap (2) count as at its edge. That missed our pass mark, since it lacked over a fifth of the levels. It gave no value for 1 more. The tests of the method as it's run here weren't blind: the calculation, and our rules for which values count, were refined after results on those cases had been seen, though nothing was fitted to them."}, "values": {"host_band_gap_eV": 2.68, "stable_charges": [4, 3, 1, 0], "transition_levels": [{"charges": "+4/+3", "above_valence_band_eV": 0.57, "below_conduction_band_eV": 2.11}, {"charges": "+3/+1", "above_valence_band_eV": 1.29, "below_conduction_band_eV": 1.39}, {"charges": "+1/0", "above_valence_band_eV": 1.86, "below_conduction_band_eV": 0.82}]}}}, "agreement": "The functionals r²SCAN, HSE06 and DD-RSH-CAM agree that this defect can turn positive (a donor level), and that it is stable at a charge of +4, +3, +1 and 0. A level counts here however deep it is, and needn't dope the crystal. Further charges may be stable in r²SCAN. Of the levels that can be compared, (+3/+1) differs most: r²SCAN, HSE06 and DD-RSH-CAM put it 36%, 44% and 48% of the way up their gaps, and differ by 12% of the gap. These results aren't independent: the hybrids start from r²SCAN's structures and spins, or from each other's, and try no other charge, and r²SCAN takes HSE06's band edges.", "formation_energy_from_the_elements_in_mid_gap": {"about": "The guest comes from its element at 0 K, and any atom that it replaces returns to its own, so no compound limits their chemical potentials. The Fermi level is in the middle of HSE06's gap, and each method has its own lowest charge there. The elements have r²SCAN's structures and magnetic orders in each method, but for weak moments and moves worth under 0.05 eV, and any change that r²SCAN found in a larger supercell is added in each. Unless it's noted otherwise, the r²SCAN and rev-vdW-DF2 values are VASP's, shifted by our DFT code's difference from it on single points in r²SCAN. The HSE06 value comes from the same code and supercells as its levels, with no dispersion forces. The rev-vdW-DF2 value comes from single points in VASP on r²SCAN's structures and spins, at each charge within 0.5 eV of the lowest in r²SCAN. HSE06's and rev-vdW-DF2's formation energies haven't been checked against measurements.", "r²SCAN": {"program": "VASP, shifted towards our DFT code", "charge": 1, "energy_eV": 4.66}, "HSE06": {"program": "our DFT code", "charge": 1, "energy_eV": 4.85, "by_charge_with_fermi_level_at_valence_band_top_eV": {"+4": 1.64, "+3": 1.94, "+1": 3.79, "0": 5.31}}, "rev-vdW-DF2": {"program": "VASP, shifted towards our DFT code", "charge": 1, "energy_eV": 4.51}, "agreement": {"on_the_sign": "they agree", "spread_eV": 0.34, "spread_as_percent_of_the_mean_size": 7}}, "explaining_quantities": {"about": "These are for the first supercell, and the charges that came out stable, except those whose energy is only an estimate. Each functional relaxes from the last one's structure, and stops once it's predicted to gain under 8 meV more (16 in r²SCAN, after its first step), so distances may be a few hundredths of an Å off its own minimum, or still the last one's. One k-point can split bonds that should be equal, by as much as 6% for a soft centre in a narrow gap, and so a splitting of that size doesn't show a real distortion. A guest's move off its site may be false too. Orbitals are Kohn–Sham ones at the supercell's one k-point, which misses the band edges, and count from that functional's own valence-band top with no correction for the cell's charge, so they aren't transition levels. The nearest atoms needn't all be bonded.", "host_band_edges_on_r²SCAN's_structure_with_the_mean_potentials_aligned": {"r²SCAN": {"valence_band_top_eV": 0.0, "conduction_band_bottom_eV": 1.54}, "HSE06": {"valence_band_top_eV": -0.38, "conduction_band_bottom_eV": 1.72}}, "host_static_permittivity_in_r²SCAN_principal_values": [9.1, 9.1, 9.1], "r²SCAN": {"moments_and_shares": "within VASP's atomic spheres", "by_charge": {"+4": {"nearest_atoms_Å": {"S": [1.71, 1.72, 1.72], "Cd": [3.05]}, "largest_move_of_a_host_atom_Å": 0.7, "the_cell's_moment_μB": 0, "highest_filled_orbital": {"eV": -0.2, "percent_on_the_guest": 0}, "lowest_empty_orbital": {"eV": 1.21, "percent_on_the_guest": 42}}, "+3": {"nearest_atoms_Å": {"S": [1.75, 1.75, 1.75], "Cd": [2.99]}, "largest_move_of_a_host_atom_Å": 0.68, "the_cell's_moment_μB": 1, "moment_on_the_guest_μB": 0.38, "highest_filled_orbital": {"eV": 0.97, "percent_on_the_guest": 39}, "lowest_empty_orbital": {"eV": 2.19, "percent_on_the_guest": 3}}, "+1": {"nearest_atoms_Å": {"S": [1.6], "Cd": [2.26, 2.32, 3.54]}, "largest_move_of_a_host_atom_Å": 1.15, "the_cell's_moment_μB": 1, "moment_on_the_guest_μB": 0.22, "highest_filled_orbital": {"eV": 0.5, "percent_on_the_guest": 30}, "lowest_empty_orbital": {"eV": 1.54, "percent_on_the_guest": 52}}, "0": {"no_atom_moved_in_this_functional": true, "nearest_atoms_Å": {"S": [1.66], "Cd": [2.17, 2.23, 3.42]}, "largest_move_of_a_host_atom_Å": 1.02, "the_cell's_moment_μB": 2, "moment_on_the_guest_μB": 0.62, "highest_filled_orbital": {"eV": 1.28, "percent_on_the_guest": 48}, "lowest_empty_orbital": {"eV": 2.22, "percent_on_the_guest": 21}}}}, "HSE06": {"moments_and_shares": "Hirshfeld's and Voronoi's, in our DFT code", "by_charge": {"+4": {"nearest_atoms_Å": {"S": [1.71, 1.71, 1.71], "Cd": [3.05]}, "largest_move_of_a_host_atom_Å": 0.71, "the_cell's_moment_μB": 0, "highest_filled_orbital": {"eV": -0.23, "percent_on_the_guest": 0}, "lowest_empty_orbital": {"eV": 1.88, "percent_on_the_guest": 36}}, "+3": {"nearest_atoms_Å": {"S": [1.75, 1.75, 1.75], "Cd": [2.99]}, "largest_move_of_a_host_atom_Å": 0.68, "the_cell's_moment_μB": 1, "moment_on_the_guest_μB": 0.47, "highest_filled_orbital": {"eV": 1.05, "percent_on_the_guest": 34}, "lowest_empty_orbital": {"eV": 2.84, "percent_on_the_guest": 1}}, "+1": {"nearest_atoms_Å": {"S": [1.59], "Cd": [2.27, 2.33, 3.55]}, "largest_move_of_a_host_atom_Å": 1.13, "the_cell's_moment_μB": 1, "moment_on_the_guest_μB": 0.33, "highest_filled_orbital": {"eV": 0.45, "percent_on_the_guest": 31}, "lowest_empty_orbital": {"eV": 2.29, "percent_on_the_guest": 51}}, "0": {"nearest_atoms_Å": {"S": [1.66], "Cd": [2.18, 2.24, 3.42]}, "largest_move_of_a_host_atom_Å": 1.0, "the_cell's_moment_μB": 2, "moment_on_the_guest_μB": 0.93, "highest_filled_orbital": {"eV": 1.27, "percent_on_the_guest": 49}, "lowest_empty_orbital": {"eV": 2.92, "percent_on_the_guest": 24}}}}, "DD-RSH-CAM": {"moments_and_shares": "Hirshfeld's and Voronoi's, in our DFT code", "by_charge": {"+4": {"nearest_atoms_Å": {"S": [1.71, 1.71, 1.71], "Cd": [3.05]}, "largest_move_of_a_host_atom_Å": 0.71, "the_cell's_moment_μB": 0, "highest_filled_orbital": {"eV": -0.25, "percent_on_the_guest": 0}, "lowest_empty_orbital": {"eV": 2.47, "percent_on_the_guest": 36}}, "+3": {"nearest_atoms_Å": {"S": [1.74, 1.74, 1.74], "Cd": [2.98]}, "largest_move_of_a_host_atom_Å": 0.69, "the_cell's_moment_μB": 1, "moment_on_the_guest_μB": 0.49, "highest_filled_orbital": {"eV": 1.02, "percent_on_the_guest": 33}, "lowest_empty_orbital": {"eV": 3.41, "percent_on_the_guest": 2}}, "+1": {"nearest_atoms_Å": {"S": [1.59], "Cd": [2.28, 2.34, 3.55]}, "largest_move_of_a_host_atom_Å": 1.13, "the_cell's_moment_μB": 1, "moment_on_the_guest_μB": 0.35, "highest_filled_orbital": {"eV": 0.43, "percent_on_the_guest": 32}, "lowest_empty_orbital": {"eV": 2.98, "percent_on_the_guest": 51}}, "0": {"nearest_atoms_Å": {"S": [1.66], "Cd": [2.18, 2.25, 3.42]}, "largest_move_of_a_host_atom_Å": 0.99, "the_cell's_moment_μB": 2, "moment_on_the_guest_μB": 0.97, "highest_filled_orbital": {"eV": 1.25, "percent_on_the_guest": 48}, "lowest_empty_orbital": {"eV": 3.64, "percent_on_the_guest": 13}}}}}, "structure": {"host": {"relaxed_in": "r²SCAN", "relaxed_by": "our DFT code", "cell": {"a": 5.878}, "sites": [["Cd", "4a", 0, 0, 0], ["S", "4c", 0.25, 0.25, 0.25]], "starting_structure": "a measured one from the Crystallography Open Database"}, "defect_in_r²SCAN": {"supercell_vectors_Å": [[-8.816, 0.0, 8.816], [0.0, 8.816, 8.816], [-8.816, 8.816, 0.0]], "the_16_nearest_atoms_from_the_guest_by_charge_Å": {"+4": [["S", 0.71, -0.71, 1.39], ["S", 0.72, 1.38, -0.72], ["S", -1.39, -0.71, -0.71], ["Cd", -0.47, -2.98, 0.47], ["Cd", 2.99, 0.48, 0.45], ["Cd", -0.45, 0.48, -2.99], ["S", -1.97, 1.98, 1.99], ["Cd", -3.53, 0.62, 0.6], ["Cd", -0.59, 0.62, 3.55], ["Cd", -0.6, 3.55, 0.61], ["S", 1.09, -4.03, -1.08], ["S", 1.1, -1.08, -4.04], ["S", 4.05, -1.08, -1.08], ["Cd", 2.51, -2.49, -2.5], ["S", -1.99, 2.0, -4.03], ["S", -1.98, -4.04, 2.01]], "+3": [["S", 0.72, -0.72, 1.42], ["S", -1.42, -0.73, -0.72], ["S", 0.74, 1.4, -0.74], ["Cd", -0.43, -2.92, 0.43], ["Cd", -0.42, 0.43, -2.93], ["Cd", 2.93, 0.43, 0.43], ["S", -1.95, 1.96, 1.96], ["Cd", -0.5, 3.41, 0.51], ["Cd", -3.42, 0.52, 0.52], ["Cd", -0.51, 0.52, 3.43], ["S", 1.11, -1.12, -4.06], ["S", 1.11, -4.07, -1.09], ["Cd", 2.52, -2.52, -2.51], ["S", 4.07, -1.12, -1.1], ["S", -1.96, 1.96, -4.04], ["S", 4.04, 1.95, 1.97]], "+1": [["S", 0.31, 1.53, 0.31], ["Cd", -1.45, -0.97, -1.44], ["Cd", 1.42, -1.16, 1.42], ["Cd", 1.76, 2.39, -1.92], ["Cd", -1.93, 2.4, 1.76], ["S", -0.13, -2.47, 2.89], ["S", 2.89, -2.47, -0.13], ["S", -0.01, -2.4, -2.96], ["S", -2.96, -2.4, -0.01], ["S", 2.85, 0.43, 2.85], ["S", -2.93, 0.48, -2.93], ["S", 2.89, 0.48, -3.01], ["S", -3.01, 0.48, 2.89], ["Cd", -1.57, -3.96, 1.42], ["Cd", 1.42, -3.96, -1.57], ["S", -0.06, 3.53, 2.97]], "0": [["S", -1.61, -0.3, 0.28], ["Cd", 0.85, 1.38, -1.44], ["Cd", 1.02, -1.42, 1.38], ["Cd", -2.47, 1.67, 1.67], ["Cd", -2.44, -1.7, -1.69], ["S", 2.28, 2.91, -0.01], ["S", 2.27, -0.06, -2.97], ["S", 2.34, 0.04, 2.96], ["S", 2.32, -2.99, -0.1], ["S", -0.6, -2.89, 2.83], ["S", -0.62, 2.88, -2.93], ["S", -0.69, 2.91, 2.91], ["S", -0.69, -2.96, -2.97], ["Cd", 3.78, 1.49, 1.44], ["Cd", 3.79, -1.51, -1.57], ["Cd", 0.78, 4.38, 1.42]]}}}, "notes": {"on all the methods": ["Charges from +4 to −2 were calculated, in a supercell of 54 atoms whose images lie 12.5 Å apart. There, at one mean-value k-point, away from Γ, VASP relaxed 123 defect structures with PBEsol, and then, with r²SCAN, the best at each charge that the defect held. A relaxation stops, often at its first step in the second functional, once it is predicted to gain under 4 meV more in the first or 8 meV in the second (16 after its first step), and that gain is counted. One that runs out of steps may have up to 50 meV left. The size correction (after Kumagai and Oba) uses a static permittivity of 9.1. Of the structures in PBEsol, 64 began from random places, at charges of +4, +3, +2, +1, 0 and −1, and 18 of these came to no usable end. Where PBEsol left other forms near the best there, the lowest few were relaxed in r²SCAN too. Last, 15 in PBEsol began from the best structure of a nearby charge. That stage found no clearly lower state that is counted.", "Only its likeliest places and some random ones were calculated, so a lower one may have been missed.", "A guest that takes a host atom's site, and leaves that atom between the others, can count as this defect too, but the search often misses such forms. The values aren't compared with those of the two as separate defects, which may cost less.", "Only the nearest neighbours are listed, so longer bonds may be left out.", "Every value leaves out spin–orbit coupling, which in r²SCAN narrows the host's gap by 0.02 eV (1%).", "The host was relaxed with its symmetry kept. On a coarser k-mesh that both codes took, VASP's gap with the supercell's PAW files differs from our DFT code's in HSE06 by −0.006 eV (−0.3%), and in DD-RSH-CAM by +0.008 eV (+0.3%).", "DD-RSH-CAM's share of exact exchange comes from the electronic permittivity in r²SCAN, and wasn't made self-consistent. Fitted to the screening in the random-phase approximation on r²SCAN's bands, its inverse range is 1.23 Å⁻¹.", "The search can still miss a lower structure. In 91 settled defects of a random sample, twelve further random starting structures at each charge that they held lowered the least energy at some Fermi level by over 0.1 eV in 11, in r²SCAN's first supercell. The median of those falls was 0.4 eV (17% of the gap), and the largest 1.9 eV. Counting unstable charges too, 27 of 424 states fell by over 0.1 eV. This record's values include no such further random structures.", "To scale any error here, 0.1 eV is 4.7% of this crystal's gap in HSE06. The tests and other runs of ours that the methods' notes cite mostly used earlier builds of the programs."], "on r²SCAN": ["Aligned by the mean electrostatic potential, HSE06's valence-band top lies 0.39 eV below r²SCAN's, and its conduction-band bottom 0.18 eV above r²SCAN's, whose gap is 1.54 eV with the supercell's settings. Unless it is said below, a deep level stays put while those edges move, so its depth changes by that edge's shift.", "With r²SCAN, VASP also relaxed the states that are stable or nearly so in a larger supercell, of 128 atoms whose images lie 16.6 Å apart, and corrected them likewise. That changed their energies by −0.23 eV at +4, −0.17 eV at +3, −0.03 eV at +2, −0.01 eV at +1, −0.04 eV at 0 and +0.03 eV at −1. The results include those changes, while the structures and the relaxation that follows a capture are the first cell's. Any other charge takes the change of the nearest one that was repeated. Counting from the valence-band top, the first cell alone gave (+4/+3) at 0.25 eV; (+3/+1) at 0.67 eV; (+1/0) at 1.53 eV.", "The level (+3/+1) takes more than one electron at once, but there the charge +2 lies 0.09 eV higher, so near that a negative U isn't shown. No negative state was found to be stable in the gap (though the crossing (0/−1) lies only 0.36 eV inside the conduction band).", "At a charge of +1, with one unpaired electron and 72% of the atoms' spin on one C and one S, it has 1 S at 1.60 Å, and one S atom has moved 1.1 Å away from it. At a charge of +3, with one unpaired electron and 72% of the atoms' spin on one C, it has 3 S at 1.75 Å. At a charge of +4, it has 3 S at 1.72 Å, and 3 S atoms have moved 0.7 Å towards it. At a charge of 0, with two unpaired electrons and 54% of the atoms' spin on one C, it has 1 S at 1.66 Å, and one S atom has moved 1.0 Å away from it.", "At a charge of +2 it or the atoms near it can rearrange, but the best such structure that was found misses being stable by 0.09 eV where it comes nearest: it has 2 S at 1.70 Å, and one Cd atom has moved 1.1 Å away from it.", "At a charge of +3 the defect can capture an electron from the conduction-band bottom, which frees 1.27 eV. The atoms then rearrange, by 16.7 amu^½ Å in mass-weighted distance. An atom moves by 1.5 Å or more, even to the nearest copy of the final structure. Any error in HSE06's gap passes into these energies. This capture is at the level (+3/+2), 0.84 eV above the valence-band top and 1.27 eV below the conduction-band bottom. That isn't among the levels above, since the state at a charge of +2 misses being stable by 0.09 eV where it comes nearest. In that state, it has 2 S at 1.70 Å, and one Cd atom has moved 1.1 Å away from it. With the atoms held, the captured electron's level lies near its band as the supercell's own run has that, which needn't be at the edge from which these energies count. So it may be mixed with that band's states, which would weaken the forces, and the relaxation energy, the phonons' energy, the Huang–Rhys factor, the barrier and any emission aren't settled. One pair of parabolas doesn't describe so long a move, so the phonons' energy, the Huang–Rhys factor and the barrier can't be trusted. In our tests of an earlier version of this method in GaN, emission peaks were 0.15 to 0.9 eV too low, or 4 to 26% of its gap.", "With the Fermi level at the valence-band top, the formation energy is 10.33 eV at a charge of −2. By these runs that charge is never stable, and in a larger cell the defect may not keep it.", "The size correction reaches 2.8 eV in the first supercell, so the energy at a charge of +4 and +3 is less sure. The level (+4/+3) lies inside r²SCAN's own valence band, and would leave the gap if it moved with that edge to HSE06's.", "The chemical potentials rest on energies at 0 K in r²SCAN, by our DFT code, of the elements, the host and any competing phases, each relaxed within its symmetry and searched for lower magnetic states in small cells. Those phases were picked from lists of known and predicted crystals by earlier calculations and learned potentials' estimates, so one may have been missed. Unmeasured cells that seem to be only the host with a little of the guest weren't counted."], "on HSE06": ["Our DFT code then relaxed the perfect cell and eight of the defect's structures in HSE06, on the same lattice. The perfect cell's atoms hardly moved. The valence-band top is the perfect cell's highest level, moved by HSE06's step from its k-point to the true top, and the gap of 2.1 eV is HSE06's by our DFT code.", "At each structure's end our DFT code searched for a lower electronic state, with the net spin free. The atoms were held in that search, so it can miss a state that is lower only once they have moved. For the states that count it found none more than 0.03 eV lower.", "With r²SCAN, VASP also relaxed the states that are stable or nearly so in a larger supercell, of 128 atoms whose images lie 16.6 Å apart, and corrected them likewise. That changed their energies by −0.23 eV at +4, −0.17 eV at +3, −0.03 eV at +2, −0.01 eV at +1, −0.04 eV at 0 and +0.03 eV at −1. HSE06 wasn't run in that cell, and its energies at those charges are given the same changes. Any other charge takes the change of the nearest one that was repeated.", "As the Fermi level rises through the gap, the defect's charge goes from +4 to +3, then +1, then 0. (+4/+3) lies 0.29 eV above the valence-band top and 1.81 eV below the conduction-band bottom. (+3/+1) lies 0.93 eV above the valence-band top and 1.18 eV below the conduction-band bottom. It takes more than one electron at once (negative U), and there the charge +2 lies 0.11 eV higher. (+1/0) lies 1.51 eV above the valence-band top and 0.59 eV below the conduction-band bottom. No negative state was found to be stable in the gap (though the crossing (0/−1) lies only 0.44 eV inside the conduction band).", "Counting from the valence-band top, the study from r²SCAN's energies, in the same gap, has (+4/+3) at 0.30 eV; (+3/+1) at 0.75 eV; (+1/0) at 1.49 eV.", "At a charge of +3, with one unpaired electron and 46% of the atoms' spin on one C, it has 3 S at 1.75 Å. At a charge of +1, with one unpaired electron and 71% of the atoms' spin on one S and one C, it has 1 S at 1.59 Å, and one S atom has moved 1.1 Å away from it. At a charge of +4, it has 3 S at 1.71 Å, and 3 S atoms have moved 0.7 Å towards it. At a charge of 0, with two unpaired electrons and 71% of the atoms' spin on one C and one S, it has 1 S at 1.66 Å, and one S atom has moved 1.0 Å away from it.", "At a charge of +2 it can rearrange, but the best such structure that was found misses being stable by 0.11 eV where it comes nearest: it has 2 S at 1.70 Å, and one Cd atom has moved 1.1 Å away from it.", "The defect's own relaxation in HSE06 gained 0.01 eV at +4, 0.01 eV at +3, 0.01 eV at +2, 0.01 eV at +1, 0.01 eV at 0, 0.01 eV at −1 and 0.02 eV at −2.", "The following capture's numbers are only for information, and aren't settled, since one of its two states isn't counted as stable. At a charge of +3 the defect can capture an electron from the conduction-band bottom, which frees 1.06 eV. The atoms then rearrange, by 16.6 amu^½ Å in mass-weighted distance, and give 1.19 eV to phonons, which is more than that, so it gives off no light. An atom moves by 1.5 Å or more, even to the nearest copy of the final structure. Any error in HSE06's gap passes into these energies. So this capture's relaxation probably includes a step from one well to another, which one pair of parabolas doesn't describe, and no phonon energy, Huang–Rhys factor, barrier or width is given. This capture is at the level (+3/+2), 1.04 eV above the valence-band top and 1.06 eV below the conduction-band bottom. That isn't among the levels above, since the state at a charge of +2 misses being stable by 0.11 eV where it comes nearest. In that state, it has 2 S at 1.70 Å, and one Cd atom has moved 1.1 Å away from it.", "That near the valence-band top, and at so high a charge, (+4/+3) may not lie in the gap at all, given the error of the correction for the cell's size.", "The search can miss holes that are trapped on separate anions, and the hybrid was given a further start for them only where its notes say so, on one choice of atoms. So a state with several holes may lie lower than any here, by some tenths of an eV or more, which would move or add levels on the valence band's side."], "on DD-RSH-CAM": ["Our DFT code then relaxed the perfect cell and eight of the defect's structures in DD-RSH-CAM, on the same lattice. The perfect cell's atoms hardly moved. The valence-band top is the perfect cell's highest level, moved by DD-RSH-CAM's step from its k-point to the true top, and the gap of 2.7 eV is DD-RSH-CAM's by our DFT code. DD-RSH-CAM's share of exact exchange falls from 100% at short range to 18% at long range, which is the inverse of the crystal's electronic permittivity, and is half way between at 0.4 Å.", "At each structure's end our DFT code searched for a lower electronic state, with the net spin free. The atoms were held in that search, so it can miss a state that is lower only once they have moved. For the states that count it found none more than 0.03 eV lower.", "With r²SCAN, VASP also relaxed the states that are stable or nearly so in a larger supercell, of 128 atoms whose images lie 16.6 Å apart, and corrected them likewise. That changed their energies by −0.23 eV at +4, −0.17 eV at +3, −0.03 eV at +2, −0.01 eV at +1, −0.04 eV at 0 and +0.03 eV at −1. DD-RSH-CAM wasn't run in that cell, and its energies at those charges are given the same changes. Any other charge takes the change of the nearest one that was repeated.", "As the Fermi level rises through the gap, the defect's charge goes from +4 to +3, then +1, then 0. (+4/+3) lies 0.57 eV above the valence-band top and 2.11 eV below the conduction-band bottom. (+3/+1) lies 1.29 eV above the valence-band top and 1.39 eV below the conduction-band bottom. It takes more than one electron at once (negative U), and there the charge +2 lies 0.16 eV higher. (+1/0) lies 1.86 eV above the valence-band top and 0.82 eV below the conduction-band bottom. No negative state was found to be stable in the gap (though the crossing (0/−1) lies only 0.36 eV inside the conduction band).", "Counting from the valence-band top, the study from r²SCAN's energies, in HSE06's gap of 2.1 eV, has (+4/+3) at 0.30 eV; (+3/+1) at 0.75 eV; (+1/0) at 1.49 eV. That puts (+4/+3) 1.81 eV, (+3/+1) 1.36 eV and (+1/0) 0.61 eV below HSE06's conduction-band bottom.", "At a charge of +3, with one unpaired electron and 49% of the atoms' spin on one C, it has 3 S at 1.74 Å. At a charge of +1, with one unpaired electron and 73% of the atoms' spin on one S and one C, it has 1 S at 1.59 Å, and one S atom has moved 1.1 Å away from it. At a charge of +4, it has 3 S at 1.71 Å, and 3 S atoms have moved 0.7 Å towards it. At a charge of 0, with two unpaired electrons and 73% of the atoms' spin on one C and one S, it has 1 S at 1.66 Å, and one S atom has moved 1.0 Å away from it.", "At a charge of +2 it can rearrange, but the best such structure that was found misses being stable by 0.16 eV where it comes nearest: it has 2 S at 1.69 Å, and one Cd atom has moved 1.1 Å away from it.", "The defect's own relaxation in DD-RSH-CAM gained 0.02 eV at +4, 0.01 eV at +3, 0.02 eV at +2, 0.02 eV at +1, 0.02 eV at 0, 0.01 eV at −1 and 0.02 eV at −2.", "The following capture's numbers are only for information, and aren't settled, since one of its two states isn't counted as stable. At a charge of +2 the defect can capture a hole from the valence-band top, which frees 1.45 eV. The atoms then rearrange, by 16.6 amu^½ Å in mass-weighted distance, and give 1.77 eV to phonons, which is more than that, so it gives off no light. Of that relaxation, 0.49 eV is the correction for the cell's size, mostly for the ions' polarisation beyond it. The motion and its forces are only those within the cell. An atom moves by 1.5 Å or more, even to the nearest copy of the final structure. Any error in DD-RSH-CAM's gap passes into these energies. So this capture's relaxation probably includes a step from one well to another, which one pair of parabolas doesn't describe, and no phonon energy, Huang–Rhys factor, barrier or width is given. This capture is at the level (+3/+2), 1.45 eV above the valence-band top and 1.23 eV below the conduction-band bottom. That isn't among the levels above, since the state at a charge of +2 misses being stable by 0.16 eV where it comes nearest. In that state, it has 2 S at 1.69 Å, and one Cd atom has moved 1.1 Å away from it.", "The search can miss holes that are trapped on separate anions, and the hybrid was given a further start for them only where its notes say so, on one choice of atoms. So a state with several holes may lie lower than any here, by some tenths of an eV or more, which would move or add levels on the valence band's side."]}, "run_times": ["HSE06 single point, with a search for lower states, in our DFT code, 2 runs (54 to 55 atoms): 345 to 354 s each on 8 vCPUs (AMD EPYC, Intel Xeon).", "HSE06 relaxation, with a search for lower states, in our DFT code, 10 runs (54 to 55 atoms): 161 to 1,628 s each on 8 vCPUs (Intel Xeon).", "HSE06 band edges of the host in our DFT code (2 atoms): 9 s on 16 vCPUs (AMD EPYC).", "DD-RSH-CAM single point, with a search for lower states, in our DFT code, 2 runs (54 to 55 atoms): 748 to 780 s each on 8 vCPUs (Intel Xeon).", "DD-RSH-CAM relaxation, with a search for lower states, in our DFT code, 9 runs (54 to 55 atoms): 343 to 2,900 s each on 8 vCPUs (Intel Xeon).", "DD-RSH-CAM band edges of the host in our DFT code (2 atoms): 36 s on 16 vCPUs (Intel Xeon).", "HSE06 single point of a reference in our DFT code (4 atoms): 16 s on 8 vCPUs (AMD EPYC).", "r²SCAN single point, with a search for lower states, in our DFT code, 5 runs (54 to 55 atoms): 61 to 333 s each on 8 vCPUs (AMD EPYC, Intel Xeon).", "r²SCAN single point of a reference in our DFT code (4 atoms): 4 s on 8 vCPUs (AMD EPYC).", "G₀W₀ of the host in our DFT code (2 atoms): 7 s on 16 vCPUs (AMD EPYC).", "G₀W₀ of a doped supercell in our DFT code, 2 runs (55 atoms): 149 to 439 s each on 16 vCPUs (Intel Xeon)."]}